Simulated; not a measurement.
{"subject": "Diffusion of one Hf adatom on monolayer 1T-ZrS₂", "series": ["Adatoms on monolayer 1T-ZrS₂, in which the adatom changes", "Hf adatoms on free-standing monolayers, in which the monolayer changes"], "substrate": "The cell has Zr₁₆S₃₂ and one adatom, in 14.71 × 14.71 Å at 60°, and is 18.4 Å high. The sheet is free-standing, with no atom held, and its unstrained r²SCAN+rVV10 lattice constant is 3.678 Å. The clean slab was relaxed in each semilocal method, also from one random shake, which found nothing lower by over 0.02 eV.", "method": {"r²SCAN+rVV10": "Plane-wave PAW in the DFT code, with a cutoff of 450 eV (the middle of a smooth one), 2 × 2 k-points centred on Γ, Gaussian smearing of 0.01 eV extrapolated to zero, and a dipole correction. Spin is collinear, with a free moment. Each site and saddle is converged to 0.03 eV/Å on DFT's own forces, and each saddle's DFT curvature along its path is negative or nearly zero, unless a doubt says otherwise. Forces had an SCF tolerance of 1e-6 eV an atom, which is looser than the default. Each energy had the default, and the program's search for lower electronic states.", "rev-vdW-DF2": "Converged in the same way at its own lattice constant (-0.4%), with a cutoff of 420 eV. r²SCAN+rVV10's points didn't give its barriers, so it had a search of its own, from those paths.", "PBEsol": "Converged in the same way at its own lattice constant (-1.2%), with a cutoff of 420 eV. r²SCAN+rVV10's points didn't give its barriers, so it had a search of its own, from those paths.", "HSE06+D3(BJ)": "Single points on r²SCAN+rVV10's structures, at 420 eV, with the search for lower electronic states. D3 has its published weights, under which its coefficients can jump along a path, so the barriers are HSE06's without it. Only each route's highest saddle was repeated.", "search": "The learned potential PET-MAD-S v1.6.0 and then PET-OMat-S v1.0.0, corrected to this case's 29 r²SCAN+rVV10 points, proposed the structures. From 8 unlike places it found 2 sites and traced 2 paths between sites. Exchange with the surface's atoms isn't covered. Every energy here is DFT's, but which sites a saddle joins, and the stability of each point in other directions, rest on that corrected potential.", "left_out": "The energies have no zero-point or thermal part, and no spin–orbit coupling. The cell is neutral, and the surface has no defects but those named."}, "known_errors": ["Against 87 measured barriers on flat faces, mostly of metals, r²SCAN+rVV10's median error is 26% (0.08 eV), more often too high than too low, which misses our mark of 20%. Between cases that share an adatom or a substrate and differ by over 0.1 eV, it has the right order in 169 of 186 pairs, with a mean error of 47% of the mean difference. The measurements have errors too, and those of different laboratories sometimes differ severalfold. Only 9 of them aren't on metals (Ge(001), Si(001), TiO2(110), graphene), and there the median error is 31% (0.09 eV), or 26% in PBEsol.", "Against 26 measured adsorption energies of metal atoms, nearly all on metals, r²SCAN+rVV10's median error is 26% (0.53 eV; always guessing the measured median gives 15%), and it binds too strongly in 21. That misses our mark of 10%.", "A harder search from other starts, begun on another potential, was made for 10 random cases of this sort. It changed 1 of 8 barriers by over 0.03 eV (+0.03 eV), and 1 more had a value in only one of the searches. Rearranged structures are only met by chance, and it met one over 0.1 eV below the usual search's lowest in none of those cases. In one its lowest site was 0.4 eV (15%) higher.", "In 5 random cases on sheets, a wider cell changed barriers by a mean of 0.01 eV (2% of their mean size) and at most 0.02 eV, and adsorption energies by a mean of 0.03 eV (1% of their mean size) and at most 0.08 eV. In 1 case the larger cell gave no barrier."], "meanings": "An adsorption energy is from the clean slab and the free atom, and is negative where the atom binds. A barrier for hopping is the highest saddle on the lowest route that was found from the adatom's lowest site to a copy of it, less that site's energy. A structure counts as rearranged, and not as a site, if an atom of the slab has left its place, or if the adatom lies over 2 Å below where it would touch the slab from above (by covalent radii).", "doubts": ["Some of these results are doubtful; see the notes after them."], "energies_eV": {"barrier for hopping, in the easiest direction": {"PBEsol": 0.987}, "adsorption energy": {"r²SCAN+rVV10": -5.551, "rev-vdW-DF2": -5.641, "PBEsol": -6.43, "HSE06+D3(BJ)": -5.545}}, "not_found": ["r²SCAN+rVV10 has no barrier for hopping in the easiest direction, as it didn't converge on a saddle at the top of the path.", "rev-vdW-DF2 has no barrier for hopping in the easiest direction, as it didn't converge on a saddle at the top of the path."], "agreement_between_methods": ["The adsorption energy spans 0.885 eV among these 4 methods, or 15% of their mean size.", "They agree on the sign of each energy that more than one of them gives."], "rates_per_second": {"about": "At 25, 100, 250 and 400 °C, for crossing one copy of that saddle from the site that its barrier counts from, by transition-state theory with no tunnelling or recrossing. The prefactors haven't been checked against measurements, and an error of 0.1 eV in a barrier changes a rate 49-fold at 25 °C and 5.6-fold at 400 °C.", "hopping, in the easiest direction": {"prefactor": "6.2e12, 7.8e12, 1.1e13, 1.4e13 (assumed to be kT/h, so these rates may be tenfold off or more)", "PBEsol": "1.3e-4, 3.6e-1, 3.4e3, 5.7e5"}}, "sites_and_saddles_in_r²SCAN+rVV10": {"lowest site": {"place": "the site above a chalcogen of the lower plane", "nearest_neighbours_A": "3 S at 2.39, 3 Zr at 3.17", "height_over_the_clean_slab's_outermost_atom_A": 0.93, "most_displaced_atom_of_the_slab": "S, by 0.18 Å", "adatom's_Bader_charge_e": 1.49, "adatom's_Hirshfeld_moment_muB": 0.31, "cell's_moment_muB": 2.0, "highest_filled_and_lowest_empty_level_at_the_sampled_k_points_from_the_vacuum_eV": {"r²SCAN+rVV10": [-5.02, -4.76], "HSE06+D3(BJ)": [-5.13, -4.54]}, "atoms_around_the_adatom_A": "Hf 0.00 0.00 0.00; S 1.95 -1.12 -0.80; S -1.95 -1.12 -0.80; S 0.00 2.25 -0.80; Zr -1.78 1.03 -2.41; Zr 0.00 -2.06 -2.41; Zr 1.78 1.03 -2.41; S 0.00 0.00 -3.95"}, "other site 1": {"energy_over_the_lowest_site_eV": 0.439, "place": "the site above Zr", "nearest_neighbours_A": "3 S at 2.39, 1 Zr at 2.76", "height_over_the_clean_slab's_outermost_atom_A": 1.05, "most_displaced_atom_of_the_slab": "Zr, by 0.27 Å", "adatom's_Bader_charge_e": 1.57, "adatom's_Hirshfeld_moment_muB": 0.04, "cell's_moment_muB": 0.5, "atoms_around_the_adatom_A": "Hf 0.00 0.00 0.00; S 1.88 1.09 -0.99; S -1.88 1.08 -0.99; S 0.00 -2.17 -0.99; Zr 0.00 0.00 -2.76; S 3.65 -2.11 -1.04; S 0.00 4.21 -1.04; S -3.65 -2.11 -1.04"}}, "in_the_other_searches": {"rev-vdW-DF2": {"lowest site": {"place": "the site above a chalcogen of the lower plane", "nearest_neighbours_A": "3 S at 2.37, 2 Zr at 3.23, 1 Zr at 3.24", "size_of_the_adatom's_moment_muB": 0.15}}, "PBEsol": {"lowest site": {"place": "the site above a chalcogen of the lower plane", "nearest_neighbours_A": "3 S at 2.36, 3 Zr at 3.22", "size_of_the_adatom's_moment_muB": 0.18}, "saddle of the easiest hop": {"place": "0.8 Å from the site above Zr", "nearest_neighbours_A": "2 S at 2.35, 1 S at 2.57, 1 Zr at 2.79", "size_of_the_adatom's_moment_muB": 0.0}}}, "clean_surface": {"band_edges_on_a_Γ_centred_3x3_mesh_from_the_vacuum_eV": {"r²SCAN+rVV10": [-6.8, -5.26], "HSE06+D3(BJ)": [-7.11, -5.08]}, "the_same_at_the_k_points_of_the_adatom's_runs,_which_can_miss_the_edges": {"r²SCAN+rVV10": [-6.8, -5.27], "HSE06+D3(BJ)": [-7.11, -5.08]}}, "free_atom": {"moment_muB": {"r²SCAN+rVV10": 2.0, "rev-vdW-DF2": 2.0, "PBEsol": 2.0, "HSE06+D3(BJ)": 2.0}}, "notes_on_the_results": {"doubts": ["In r²SCAN+rVV10 the other site 1 has partly filled or nearly touching levels, so the energy and moment there may depend on the cell and the k-mesh, and no polaron was sought."]}, "run_times": ["r²SCAN+rVV10 scan of a sheet's lattice constant in the DFT code (3 atoms): 15 s on 8 vCPUs (AMD EPYC).", "r²SCAN+rVV10 relaxation of a clean slab (48 atoms): 91 s on 16 vCPUs (AMD EPYC).", "search for sites and paths on the learned potential PET-MAD-S v1.6.0 (49 atoms): 75 s on 8 vCPUs (AMD EPYC).", "r²SCAN+rVV10 single points that steer the search in the DFT code, 5 runs (49 atoms): 18 to 30 s each on one H100.", "search for sites and paths on the learned potential PET-OMat-S v1.0.0, corrected to the DFT points so far, 11 runs (49 atoms): 61 to 147 s each on 8 vCPUs (AMD EPYC, Intel Xeon).", "r²SCAN+rVV10 points that settle a minimum, and its search for lower states, in the DFT code, 2 runs (49 atoms): 34 to 45 s each on one H100.", "r²SCAN+rVV10 points that settle a saddle, and its search for lower states, in the DFT code, 2 runs (49 atoms): 63 to 72 s each on one H100.", "r²SCAN+rVV10 single point of a clean slab, with the search for lower states, in the DFT code (48 atoms): 91 s on 16 vCPUs (AMD EPYC).", "r²SCAN+rVV10 states of a free atom in the DFT code (1 atoms): 61 s on 8 vCPUs (AMD EPYC).", "r²SCAN+rVV10 single point of a clean slab, for its band edges, in the DFT code (48 atoms): 8 s on one H200.", "rev-vdW-DF2 scan of a sheet's lattice constant in the DFT code (3 atoms): 20 s on 8 vCPUs (AMD EPYC).", "rev-vdW-DF2 relaxation of a clean slab, 2 runs (48 atoms): 13 to 60 s each on 16 vCPUs (AMD EPYC).", "rev-vdW-DF2 single point of a clean slab, with the search for lower states, in the DFT code (48 atoms): 45 s on 16 vCPUs (AMD EPYC).", "rev-vdW-DF2 states of a free atom in the DFT code (1 atoms): 70 s on 8 vCPUs (Intel Xeon).", "rev-vdW-DF2 points that settle a minimum, and its search for lower states, in the DFT code, 2 runs (49 atoms): 29 s each on one H100.", "rev-vdW-DF2 single points that steer the search in the DFT code, 2 runs (49 atoms): 15 to 16 s each on one H100.", "rev-vdW-DF2 points that settle a saddle, and its search for lower states, in the DFT code, 2 runs (49 atoms): 64 to 71 s each on one H100.", "PBEsol scan of a sheet's lattice constant in the DFT code (3 atoms): 11 s on 8 vCPUs (AMD EPYC).", "PBEsol relaxation of a clean slab, 2 runs (48 atoms): 12 to 39 s each on 16 vCPUs (AMD EPYC).", "PBEsol single point of a clean slab, with the search for lower states, in the DFT code (48 atoms): 30 s on 16 vCPUs (AMD EPYC).", "PBEsol states of a free atom in the DFT code (1 atoms): 22 s on 8 vCPUs (AMD EPYC).", "PBEsol points that settle a minimum, and its search for lower states, in the DFT code, 2 runs (49 atoms): 25 to 30 s each on one H100.", "PBEsol single points that steer the search in the DFT code, 2 runs (49 atoms): 22 to 23 s each on one H100.", "PBEsol points that settle a saddle, and its search for lower states, in the DFT code (49 atoms): 31 s on one H100.", "HSE06+D3(BJ) single point of a clean slab, with the search for lower states, in the DFT code (48 atoms): 27 s on one H200.", "HSE06+D3(BJ) states of a free atom in the DFT code (1 atoms): 47 s on 8 vCPUs (AMD EPYC 9755).", "HSE06+D3(BJ) single point of a clean slab, for its band edges, in the DFT code (48 atoms): 14 s on one H200.", "HSE06+D3(BJ) single points, with the search for lower states, in the DFT code (49 atoms): 54 s on one H100."]}